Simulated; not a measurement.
{"formula": "Mn2GeTe2F2", "space_group": "P-4m2", "property": "electronic permittivity and Born charges", "method": {"name": "HSE06 perturbation theory, with the ions held, on the structure from r²SCAN, in its magnetic order", "program": "dft", "known_error": "In our tests of HSE06 on 15 magnetic insulators, beside four in which it gave no value or didn't finish, the electronic permittivity was typically 6% from the measured one, and no crystal's mean error was much over 10%, except in two compounds of Eu, whose values were 20 and 51% too high."}, "notes": ["The indices and the reflectance, at normal incidence, hold well below the gap and above the vibrations, and the polarisability is by Clausius and Mossotti's relation. A single permittivity is a mean over directions, and the single index and the reflectance follow from the mean electronic permittivity. The principal indices are listed lowest first, and the birefringence is their spread.", "Tensors have x along a and y in the plane of a and b, and a Born tensor is that of the atom at its site's listed position, with a row for each direction of the field. An element's sites are numbered in the structure's order.", "The values leave out spin–orbit coupling.", "The remaining notes are on the crystal's structure and ground state.", "With spin–orbit coupling a gap in r²SCAN is usually too narrow, so it needn't be nearer the real one than the gap without.", "r²SCAN can choose the wrong magnetic order, or give one to a crystal that really has none."], "caution": "Some of these results are doubtful; see the notes after them.", "values": {"electronic_permittivity": 10.3, "refractive_index": 3.21, "principal_refractive_indices": [2.782, 3.399, 3.399], "birefringence": 0.617, "reflectance_below_the_gap": 0.275, "electronic_polarisability_Å3_per_formula_unit": 25.6, "electronic_permittivity_tensor": [[11.6, 0, 0], [0, 11.6, 0], [0, 0, 7.74]], "born_charges_e": [{"site": "Mn", "mean": 3.39, "tensor": [[3.3, 0, 0], [0, 2.79, 0], [0, 0, 4.09]]}, {"site": "Ge", "mean": 1.52, "tensor": [[1.28, 0, 0], [0, 1.28, 0], [0, 0, 1.99]]}, {"site": "Te", "mean": -2.11, "tensor": [[-1.08, 0, 0], [0, -3.61, 0], [0, 0, -1.64]]}, {"site": "F1", "mean": -1.86, "tensor": [[-1.12, 0, 0], [0, -1.12, 0], [0, 0, -3.35]]}, {"site": "F2", "mean": -2.21, "tensor": [[-1.55, 0, 0], [0, -1.55, 0], [0, 0, -3.54]]}]}, "structure": {"cell": {"a": 3.82, "c": 9.707}, "sites": [["Mn", "2g", 0, 0.5, 0.3731], ["Ge", "1a", 0, 0, 0], ["Te", "2g", 0, 0.5, 0.7846], ["F", "1c", 0.5, 0.5, 0.5], ["F", "1d", 0, 0, 0.5]], "relaxed_in": "r²SCAN", "starting_structure": "a calculated one from the Open Quantum Materials Database"}, "ground_state": {"method": "r²SCAN", "program": "dft", "energy_above_hull_meV_per_atom": 260, "magnetic_order": "antiferromagnetic"}, "notes_on_the_results": {"notes": ["Those differ slightly, which adds to the error of any difference between the runs, and can by itself fail a check.", "The field's first k-mesh was too coarse, so HSE06's response is from a finer one.", "Where the gap without exact exchange is narrow or closed, as it is here, HSE06's electronic permittivity can be far off.", "The structure's stability wasn't tested in HSE06. In r²SCAN a vibration at Γ is imaginary, at 34i cm⁻¹.", "The remaining notes are on the crystal's structure and ground state.", "The ground state's band edges weren't searched for again with spin–orbit coupling, so its gap with that may be too wide.", "Without a U, the gap in r²SCAN of a compound with moments on an open d shell can be several times too narrow."]}, "run_times": {"this_property": ["HSE06 single point (28 atoms, 3×3×3 k-mesh, spin-polarised): 2.5 min on 16 vCPUs (Intel Xeon).", "HSE06 DFPT permittivity and Born charges with their ground state (28 atoms, 3×3×3 k-mesh, spin-polarised): 66 min on 32 vCPUs (Intel Xeon).", "PBEsol+U single point, 3 runs (28 atoms, spin-polarised): from 29 s (64 k-points) to 33 s (3×3×3 k-mesh) on 4 vCPUs (Intel Xeon), summing to 92 s.", "PBEsol+U search for the lowest filling of the orbitals (28 atoms, 4 k-points, spin-polarised, light settings): 57 s on 4 vCPUs (Intel Xeon).", "PBEsol+U single point with band energies, 5 runs (28 atoms, 64 k-points, spin-polarised): from 32 s (bands at 5 k-points) to 71 s (bands at 43 k-points) on 16 vCPUs, summing to 4.1 min.", "HSE06 DFPT permittivity and Born charges with their ground state (28 atoms, 64 k-points, further k-points of its own for the field's response, spin-polarised): 68 min on 32 vCPUs (Intel Xeon).", "Together these used 74 vCPU-hours."]}}